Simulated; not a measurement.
{"series": "Au on Mg's site in MgO, at each charge, as a scatterer of heat", "what_changes": "the charge", "about": "These values are gathered from the members' own records, and the series may have further members that aren't given here. A pair of members is compared in the methods that have both. The methods disagree on it if two put it in opposite orders, each by more than any stated margin, and it's otherwise too close to tell if one is within that margin. Signs are counted likewise. A percentage is null where the mean size is within the margin. Agreement between methods doesn't show that they're right.", "quantities": [{"quantity": "the thermal resistivity that 1e20 defects per cm³ add at 300 K, in m K/kW", "methods_and_checks": ["Each value is from VASP's force constants in that method, our T-matrix for one defect, and phono3py's Boltzmann equation, with our own sum over the three lowest branches. HSE06 and PBEsol take part of their force constants from r²SCAN, so the three aren't independent. Scattering by free carriers is left out, and for dopants that give them the measured added resistivity is typically four times r²SCAN's. For other impurities r²SCAN's is typically off by a factor of 1.6, either way. Both missed our pass mark of 1.5. Defects nearly always lower the conductivity, so the tally of signs says little here."], "members": [{"member": "a charge of +1", "r²SCAN": 9.03, "HSE06": 9.13, "PBEsol": 9.16}, {"member": "a charge of −1", "r²SCAN": 9.13, "HSE06": 8.77, "PBEsol": 9.13}], "agreement": {"all methods": {"on_each_member's_sign": {"agree": 2, "disagree": 0}, "on_each_pair's_order": {"agree": 0, "disagree": 1}}, "HSE06 against r²SCAN": {"on_each_member's_sign": {"agree": 2, "disagree": 0}, "on_each_pair's_order": {"agree": 0, "disagree": 1}, "mean_difference": -0.13, "mean_absolute_difference_as_percent_of_the_mean_size": 2.5, "mean_absolute_difference_in_changes_between_members_as_percent_of_their_mean_size": 460.0}, "PBEsol against r²SCAN": {"on_each_member's_sign": {"agree": 2, "disagree": 0}, "on_each_pair's_order": {"agree": 0, "disagree": 1}, "mean_difference": 0.065, "mean_absolute_difference_as_percent_of_the_mean_size": 0.7, "mean_absolute_difference_in_changes_between_members_as_percent_of_their_mean_size": 130.0}}}, {"quantity": "the fall in the conductivity, as a mean over directions, at 300 K with 1e20 defects per cm³, in per cent", "methods_and_checks": ["Each value is from VASP's force constants in that method, our T-matrix for one defect, and phono3py's Boltzmann equation, with our own sum over the three lowest branches. HSE06 and PBEsol take part of their force constants from r²SCAN, so the three aren't independent. Scattering by free carriers is left out, and for dopants that give them the measured added resistivity is typically four times r²SCAN's. For other impurities r²SCAN's is typically off by a factor of 1.6, either way. Both missed our pass mark of 1.5. Defects nearly always lower the conductivity, so the tally of signs says little here."], "members": [{"member": "a charge of +1", "r²SCAN": 31.3, "HSE06": 31.9, "PBEsol": 31.7}, {"member": "a charge of −1", "r²SCAN": 31.5, "HSE06": 31.0, "PBEsol": 31.6}], "agreement": {"margin": 1.0, "all methods": {"on_each_member's_sign": {"agree": 2, "disagree": 0}, "on_each_pair's_order": {"agree": 0, "disagree": 0, "too_close_to_tell": 1}}, "HSE06 against r²SCAN": {"on_each_member's_sign": {"agree": 2, "disagree": 0}, "on_each_pair's_order": {"agree": 0, "disagree": 0, "too_close_to_tell": 1}, "mean_difference": 0.05, "mean_absolute_difference_as_percent_of_the_mean_size": 1.8, "mean_absolute_difference_in_changes_between_members_as_percent_of_their_mean_size": null}, "PBEsol against r²SCAN": {"on_each_member's_sign": {"agree": 2, "disagree": 0}, "on_each_pair's_order": {"agree": 0, "disagree": 0, "too_close_to_tell": 1}, "mean_difference": 0.25, "mean_absolute_difference_as_percent_of_the_mean_size": 0.8, "mean_absolute_difference_in_changes_between_members_as_percent_of_their_mean_size": null}}}, {"quantity": "the guest's mean stiffness against being moved alone, as a change in per cent from that of the atom that it replaces", "methods_and_checks": ["Each value is from VASP's force constants in that method, our T-matrix for one defect, and phono3py's Boltzmann equation, with our own sum over the three lowest branches. HSE06 and PBEsol take part of their force constants from r²SCAN, so the three aren't independent. Scattering by free carriers is left out, and for dopants that give them the measured added resistivity is typically four times r²SCAN's. For other impurities r²SCAN's is typically off by a factor of 1.6, either way. Both missed our pass mark of 1.5."], "members": [{"member": "a charge of +1", "r²SCAN": 81.0, "HSE06": 87.0, "PBEsol": 76.0}, {"member": "a charge of −1", "r²SCAN": -43.0, "HSE06": -45.0, "PBEsol": -49.0}], "agreement": {"margin": 2.0, "all methods": {"on_each_member's_sign": {"agree": 2, "disagree": 0}, "on_each_pair's_order": {"agree": 1, "disagree": 0}}, "HSE06 against r²SCAN": {"on_each_member's_sign": {"agree": 2, "disagree": 0}, "on_each_pair's_order": {"agree": 1, "disagree": 0}, "mean_difference": 2.0, "mean_absolute_difference_as_percent_of_the_mean_size": 6.5, "mean_absolute_difference_in_changes_between_members_as_percent_of_their_mean_size": 6.5}, "PBEsol against r²SCAN": {"on_each_member's_sign": {"agree": 2, "disagree": 0}, "on_each_pair's_order": {"agree": 1, "disagree": 0}, "mean_difference": -5.5, "mean_absolute_difference_as_percent_of_the_mean_size": 8.9, "mean_absolute_difference_in_changes_between_members_as_percent_of_their_mean_size": 0.8}}}]}